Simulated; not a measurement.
{"formula": "MnAg2Au8", "space_group": "C2/m", "property": "Mössbauer parameters", "of": {"nucleus": "197Au"}, "method": {"name": "r²SCAN", "program": "dft", "known_error": "Those of linear gold(I) were 11 to 38% too small, and those of square-planar gold(III) up to 1.9 mm/s off, most of all where the measured one is near zero. These runs use the DFT code's usual PAW data, as the ground state did."}, "notes": ["The hyperfine field rests on the calculated magnetic order, leaves out its orbital and dipolar parts, which can be as large, and isn't given as a value. It has hardly been tested at this nucleus, and may be several times off.", "Spin–orbit coupling is left out, which can move the gradients at and beside Au. In our tests it moved some heavy elements' by next to nothing, and Bi's in Bi₂Se₃ by over half.", "The gradients are those of the magnetic state, whose order, uneven filling of the orbitals or slight distortion can give a site a gradient or an asymmetry that the structure's symmetry forbids.", "Where the asymmetry is near 1, the signs and Vzz's axis say little.", "The remaining notes are on the crystal's structure and ground state.", "r²SCAN can give a metal moments that are too large, or that the real one lacks, and can choose the wrong order."], "caution": "Some of these results are doubtful; see the notes after them.", "values": {"sites": {"Au1": {"isomer_shift_mm_per_s": null, "quadrupole_splitting_mm_per_s": 0.4, "Vzz_1e21_V_per_m2": 3.48, "asymmetry": 0.76, "Vzz_axis": "at 15° to its shortest bond (to Mn)", "contact_hyperfine_field_T": null}, "Au2": {"isomer_shift_mm_per_s": null, "quadrupole_splitting_mm_per_s": -0.35, "Vzz_1e21_V_per_m2": -2.98, "asymmetry": 0.84, "Vzz_axis": "along b", "contact_hyperfine_field_T": null}, "Au3": {"isomer_shift_mm_per_s": null, "quadrupole_splitting_mm_per_s": -0.75, "Vzz_1e21_V_per_m2": -6.86, "asymmetry": 0.43, "Vzz_axis": "at 47° to its shortest bond (to Au)", "contact_hyperfine_field_T": null}, "Au4": {"isomer_shift_mm_per_s": null, "quadrupole_splitting_mm_per_s": -0.53, "Vzz_1e21_V_per_m2": -4.91, "asymmetry": 0.31, "Vzz_axis": "at 42° to its shortest bond (to Au)", "contact_hyperfine_field_T": null}}}, "structure": {"cell": {"a": 14.818, "b": 4.093, "c": 6.507, "beta": 105.55}, "sites": [["Mn", "2a", 0, 0, 0], ["Ag", "4i", 0.275, 0, 0.3665], ["Au", "4i", 0.0905, 0, 0.4454], ["Au", "4i", 0.1802, 0, 0.9107], ["Au", "4i", 0.365, 0, 0.8219], ["Au", "4i", 0.4554, 0, 0.2691]], "relaxed_in": "r²SCAN", "starting_structure": "a calculated one from the Alexandria database"}, "ground_state": {"method": "r²SCAN", "program": "dft", "energy_above_hull_meV_per_atom": 5, "magnetic_order": "ferromagnetic"}, "notes_on_the_results": {"notes": ["The parameters are for atoms at rest. Velocities are for the γ ray of 77.3 keV. The splitting has the sign of eQVzz, for the ground level's tabulated quadrupole moment Q of +547 mb (Stone, IAEA, INDC(NDS)-0833, 2021). A site's number counts its element's sites in the structure's order.", "At Au1 the isomer shift comes out as +0.30 mm/s.", "At Au1 the calculation gives a contact hyperfine field of −37.3 T, counted as positive along the crystal's net spin moment.", "At Au2 the isomer shift comes out as +0.28 mm/s.", "At Au2, a coarser mesh of k-points changes the quadrupole splitting by 0.02 mm/s.", "At Au2 the calculation gives a contact hyperfine field of −41.3 T, counted as positive along the crystal's net spin moment.", "At Au3 the isomer shift comes out as +0.59 mm/s.", "At Au3 the calculation gives a contact hyperfine field of −60.7 T, counted as positive along the crystal's net spin moment.", "At Au4 the isomer shift comes out as +0.38 mm/s.", "At Au4 the calculation gives a contact hyperfine field of −62.7 T, counted as positive along the crystal's net spin moment.", "By Löwdin's projections in the DFT code, Au1's d orbitals hold 9.78 electrons, and dxy + dx²−y² − (dxz + dyz)/2 − dz² is +0.01, with z along the axis of Vzz; Au3's d orbitals hold 9.77 electrons, and dxy + dx²−y² − (dxz + dyz)/2 − dz² is 0.00, with z along the axis of Vzz; Au4's d orbitals hold 9.76 electrons, and dxy + dx²−y² − (dxz + dyz)/2 − dz² is 0.00, with z along the axis of Vzz. These counts move charge from anions to cations, so they compare only between sites with like neighbours, and to about 0.03 electron. A positive imbalance makes Vzz more positive, but uneven p orbitals, which aren't counted, often outweigh it.", "The isomer shift is against a source in Pt, from the density at the nucleus by a straight line that is fitted to the measured shifts of 12 sites. It misses those by nearly a fifth of their range, so the shift isn't given as a value."]}, "run_times": {"this_property": ["r²SCAN single point with electric field gradients (11 atoms, 1,080 k-points, spin-polarised): 3.0 min on 16 vCPUs (Intel Xeon).", "r²SCAN single point with electric field gradients on a coarser k-mesh as a check (11 atoms, 450 k-points, spin-polarised): 49 s on 16 vCPUs (Intel Xeon).", "r²SCAN single point (11 atoms, 576 k-points, spin-polarised): 1.7 min on 16 vCPUs (AMD EPYC).", "Together these used 88 vCPU-minutes."]}}